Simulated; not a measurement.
{"formula": "GdSeF", "space_group": "P4/nmm", "property": "orbital make-up of the electronic states", "method": {"name": "r²SCAN, with Löwdin's projections of the states", "program": "our DFT code", "known_error": "In our tests on 61 crystals, our DFT code and VASP agreed within 0.05 eV on a centre and 1 point on a share nine times in ten, but another choice of orbitals often changes a share by 10 to 60% of itself, and typically moves a centre by 0.1 eV, or by 0.3 for an early metal's d and 0.7 for a metal's p."}, "notes": ["Our DFT code projects the states on free atoms' orbitals, made orthogonal by Löwdin's method, and our own script averages over energy, so counts and shares are approximate.", "A shell's centre is the mean energy of the middle 80% of its filled states, over all its element's atoms, and its marks are the means around their 10% and 90% points. Its count includes its share of the bonds, so a formally empty shell has one too.", "What a shell has below the lowest energy that is counted, as in the 2s bands of N, O and F, is left out, so its count can be short.", "r²SCAN puts Gd's filled 4f states about 3 eV too high, and its empty ones too low.", "Energies are from the valence-band top, and states are counted down to −12 eV. A shell may have gaps between its marks, so its centre is a mean and needn't be a level. Weight in a distant band can pull a mark far out, and the centre too.", "The shares of the highest filled and the lowest empty state are means over any states that are degenerate with them. Those within 0.3 eV can differ, since a flatter band nearby can outweigh that state.", "The rest of the states lies in shells that aren't named, such as most elements' outer s, or in no orbital, as between the atoms. Most metals' empty p shells aren't projected on, so their neighbours' counts and shares take in part of that weight.", "The d shell of Gd is wide enough to take in part of the neighbours' states, so its weight in the filled states can be too high.", "These states are calculated without spin–orbit coupling, which would split Gd 4f and Se 4p.", "The remaining notes are on the crystal's structure and ground state.", "The gap in r²SCAN is typically 20 to 30% too narrow, by our tests.", "r²SCAN can choose the wrong magnetic order, or give one to a crystal that really has none."], "caution": "The crystal's structure or ground state is in some doubt; see the notes after the results.", "structure": {"origin_choice": 2, "cell": {"a": 3.933, "c": 7.102}, "sites": [["Gd", "2c", 0.25, 0.25, 0.2167], ["Se", "2c", 0.25, 0.25, 0.6458], ["F", "2a", 0.75, 0.25, 0]], "relaxed_in": "r²SCAN", "starting_structure": "a calculated one, made by putting other elements into a structure from the Materials Project or the Crystallography Open Database and relaxing it with the learned potential PET-OMat"}, "values": {"filled_shells": {"Gd 5d": {"electrons_per_atom": 1.4, "centre_eV": -3.37, "lower_mark_eV": -8.7, "upper_mark_eV": -0.9}, "Gd 4f": {"electrons_per_atom": 7.1, "centre_eV": -4.86, "lower_mark_eV": -5.0, "upper_mark_eV": -4.7}, "Se 4p": {"electrons_per_atom": 4.6, "centre_eV": -1.89, "lower_mark_eV": -3.4, "upper_mark_eV": -0.6}, "F 2p": {"electrons_per_atom": 5.6, "centre_eV": -6.22, "lower_mark_eV": -6.9, "upper_mark_eV": -5.0}}, "shares_within_0.3_eV_of_the_valence_band_top_percent": {"Se 4p": 83, "Gd 5d": 7, "Gd 4f": 3, "F 2p": 2, "the rest": 4}, "shares_within_0.3_eV_of_the_conduction_band_bottom_percent": {"Gd 5d": 68, "Gd 4f": 22, "Se 4p": 1, "the rest": 8}, "shares_of_the_highest_filled_state_percent": {"Se 4p": 87, "Gd 4f": 5, "Gd 5d": 5, "F 2p": 1, "the rest": 2}, "shares_of_the_lowest_empty_state_percent": {"Gd 5d": 79, "Gd 4f": 11, "the rest": 9}}, "ground_state": {"method": "r²SCAN", "program": "our DFT code", "energy_above_hull_meV_per_atom": 0, "magnetic_order": "antiferromagnetic"}, "notes_on_the_results": {"notes": ["The remaining notes are on the crystal's structure and ground state.", "Learned potentials relaxed some other structures of this formula and put them higher, and DFT didn't calculate them, so one may still be lower."]}, "run_times": {"this_property": ["Our DFT code, r²SCAN single point with density of states (12 atoms, 112 k-points, 896-point k-mesh for the density of states, spin-polarised): 51 s on 16 vCPUs (AMD EPYC)."]}}